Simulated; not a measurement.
{"formula": "C21H14N4", "space_group": "P-1", "property": "orbital make-up of the electronic states", "method": {"name": "r²SCAN+rVV10, with Löwdin's projections of the states", "program": "our DFT code", "known_error": "In our tests on 61 crystals, our DFT code and VASP agreed within 0.05 eV on a centre and 1 point on a share nine times in ten, but another choice of orbitals often changes a share by 10 to 60% of itself, and typically moves a centre by 0.1 eV, or by 0.3 for an early metal's d and 0.7 for a metal's p."}, "notes": ["Our DFT code projects the states on free atoms' orbitals, made orthogonal by Löwdin's method, and our own script averages over energy, so counts and shares are approximate.", "A shell's centre is the mean energy of the middle 80% of its filled states, over all its element's atoms, and its marks are the means around their 10% and 90% points. Its count includes its share of the bonds, so a formally empty shell has one too.", "What a shell has below the lowest energy that is counted, as in the 2s bands of N, O and F, is left out, so its count can be short.", "Energies are from the valence-band top, and states are counted down to −12 eV. A shell may have gaps between its marks, so its centre is a mean and needn't be a level. Weight in a distant band can pull a mark far out, and the centre too.", "The shares of the highest filled and the lowest empty state are means over any states that are degenerate with them. Those within 0.3 eV can differ, since a flatter band nearby can outweigh that state.", "The rest of the states lies in shells that aren't named, such as most elements' outer s, or in no orbital, as between the atoms.", "The remaining notes are on the crystal's structure and ground state.", "In a crystal of molecules, the gap in r²SCAN+rVV10 was typically 35 to 45% narrower than by G₀W₀ in our tests."], "structure": {"cell": {"a": 7.531, "b": 9.318, "c": 12.299, "alpha": 92.13, "beta": 99.44, "gamma": 102.5}, "sites": [["C", "2i", 0.0087, 0.0007, 0.2337], ["C", "2i", 0.0599, 0.3455, 0.3161], ["C", "2i", 0.0567, 0.5619, 0.7384], ["C", "2i", 0.0977, 0.4491, 0.6754], ["C", "2i", 0.141, 0.5896, 0.8497], ["C", "2i", 0.143, 0.936, 0.4051], ["C", "2i", 0.1898, 0.2904, 0.2772], ["C", "2i", 0.1857, 0.0144, 0.3081], ["C", "2i", 0.2156, 0.364, 0.7226], ["C", "2i", 0.2167, 0.8097, 0.1742], ["C", "2i", 0.2446, 0.2122, 0.086], ["C", "2i", 0.2611, 0.5059, 0.8965], ["C", "2i", 0.2627, 0.3345, 0.1735], ["C", "2i", 0.2794, 0.1857, 0.3478], ["C", "2i", 0.2982, 0.3924, 0.8334], ["C", "2i", 0.3188, 0.9352, 0.251], ["C", "2i", 0.3221, 0.096, 0.0909], ["C", "2i", 0.4429, 0.0497, 0.1871], ["C", "2i", 0.4413, 0.8794, 0.336], ["C", "2i", 0.4416, 0.8352, 0.7263], ["C", "2i", 0.4838, 0.2192, 0.3519], ["H", "2i", 0.0337, 0.3165, 0.3978], ["H", "2i", 0.0342, 0.427, 0.5889], ["H", "2i", 0.1158, 0.6791, 0.8993], ["H", "2i", 0.1568, 0.2205, 0.0081], ["H", "2i", 0.1949, 0.4182, 0.1378], ["H", "2i", 0.2442, 0.2764, 0.6728], ["H", "2i", 0.25, 0.1994, 0.4308], ["H", "2i", 0.29, 0.0204, 0.0174], ["H", "2i", 0.3254, 0.5298, 0.9828], ["H", "2i", 0.2946, 0.8065, 0.726], ["H", "2i", 0.3908, 0.3261, 0.8703], ["H", "2i", 0.4097, 0.3872, 0.1984], ["H", "2i", 0.4331, 0.7026, 0.5821], ["H", "2i", 0.4663, 1.0114, 0.8455], ["N", "2i", 0.1111, 0.8749, 0.4819], ["N", "2i", 0.135, 0.0131, 0.8204], ["N", "2i", 0.1497, 0.7138, 0.1082], ["N", "2i", 0.4605, 0.1667, 0.5998]], "relaxed_in": "r²SCAN+rVV10", "starting_structure": "a measured one from the Crystallography Open Database"}, "values": {"filled_shells": {"C 2p": {"electrons_per_atom": 2.7, "centre_eV": -4.86, "lower_mark_eV": -9.5, "upper_mark_eV": -1.1}, "H 1s": {"electrons_per_atom": 0.7, "centre_eV": -5.33, "lower_mark_eV": -9.2, "upper_mark_eV": -2.6}, "N 2p": {"electrons_per_atom": 3.4, "centre_eV": -3.87, "lower_mark_eV": -4.8, "upper_mark_eV": -3.0}}, "shares_within_0.3_eV_of_the_valence_band_top_percent": {"C 2p": 94, "H 1s": 3, "N 2p": 1, "the rest": 2}, "shares_within_0.3_eV_of_the_conduction_band_bottom_percent": {"C 2p": 58, "N 2p": 29, "H 1s": 2, "the rest": 11}, "shares_of_the_highest_filled_state_percent": {"C 2p": 94, "H 1s": 3, "N 2p": 1, "the rest": 2}, "shares_of_the_lowest_empty_state_percent": {"C 2p": 65, "N 2p": 25, "H 1s": 2, "the rest": 9}}, "ground_state": {"method": "r²SCAN+rVV10", "program": "our DFT code", "energy_above_hull_meV_per_atom": 359, "magnetic_order": "none"}, "notes_on_the_results": {"notes": ["The remaining notes are on the crystal's structure and ground state.", "Its volume ends 5% smaller than in the measured structure from which it began. The calculation leaves out thermal and zero-point expansion."]}, "run_times": {"this_property": ["Our DFT code, r²SCAN+rVV10 single point with density of states (78 atoms, 36 k-points, 240-point k-mesh for the density of states): 6.0 min on 16 vCPUs (Intel Xeon)."]}}